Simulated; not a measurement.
{"formula": "Ca2MnO4", "space_group": "I4_1/acd", "property": "a calculation that gave no result", "of": {"calculation": "a search for hops in a learned potential", "settings": {"ion": "O", "by": "interstitial"}}, "method": {"name": "a search for hops in a learned potential, for the crystal as relaxed in r²SCAN+U (U = 1.7 eV on Mn)", "program": "UPET 0.3.1, and the DFT code"}, "notes": ["The remaining notes are on the crystal's structure and ground state.", "In our tests on oxides, the gap in r²SCAN with a U missed measured ones by 0.5 eV on average, and was about as often too wide as too narrow.", "r²SCAN+U can choose the wrong magnetic order, or give one to a crystal that really has none."], "structure": {"origin_choice": 2, "cell": {"a": 5.169, "c": 24.134}, "sites": [["Ca", "16d", 0, 0.25, 0.0507], ["Mn", "8a", 0, 0.25, 0.375], ["O", "16d", 0, 0.25, 0.2945], ["O", "16f", 0.2053, 0.4553, 0.125]], "relaxed_in": "r²SCAN+U (U = 1.7 eV on Mn)", "starting_structure": "a calculated one from the Materials Project"}, "ground_state": {"method": "r²SCAN+U", "program": "dft", "energy_above_hull_meV_per_atom": 0, "magnetic_order": "antiferromagnetic"}, "notes_on_the_results": {"notes": ["No barrier is given for interstitial O, since the learned potential PET-OMat lets the extra O bond to another, as a neutral atom would and an ion wouldn't, so it may have missed the ion's own hops. So DFT had no sound path to calculate. The search ran in the learned potential PET-OMat, in a supercell of 112 atoms that repeats every 10.3 Å, with the crystal's lattice held. The interstitial and its saddles were then relaxed again in a cell of 224 atoms (11.6 Å), whose energies are given. The potential has no notion of charge. The interstitial can rest in several forms. Form A is at (0.36, 0.13, 0.02), with 3 Ca at 2.17 to 2.29 Å and 1 O at 1.47 Å. Form B, which is 0.03 eV higher, is at (0.12, 0.11, 0.48), with 3 Ca at 2.18 to 2.29 Å and 1 O at 1.47 Å. Energies are counted from the interstitial's lowest form. The interstitial's lowest hops are one from form A to form A, in which 2 atoms move together, by 1.10 and 1.10 Å, with its saddle at 0.38 eV; one from form A to form B, in which 2 atoms move together, by 1.11 and 1.10 Å, at 0.38 eV; another from form A to form B, in which 2 atoms move together, by 1.11 and 1.10 Å, at 0.43 eV; one from form B to form B, in which 2 atoms move together, by 1.11 and 1.11 Å, at 0.43 eV; one from form A to form A, in which 2 atoms move, but not in step, by 3.86 and 1.10 Å, at 0.74 eV. Of 80 candidate hops, 35 were followed to a saddle. The search dropped 23 of the 80 beforehand, for lying over about 5 eV halfway or for sliding to another resting place. As the potential relaxes them, without DFT, the hops that it followed to a saddle cross the crystal in the ab plane at 0.74 eV. That figure doesn't count as a value. Every barrier, place, length and energy here, but the perfect crystal's, comes from structures that the learned potential relaxed and DFT didn't. In the supercell the potential has 0.76 eV for the saddle that limits its own easiest path, and on the same structures, with no atom moved, a second potential, MACE-MPA-0, has 0.90 eV."]}, "run_times": {"this_calculation": ["The learned potential PET-OMat, relaxations and nudged elastic bands for an interstitial's hops, then single points of the smaller cell in MACE-MPA-0 (113 atoms, at least 35 paths, minima and saddles relaxed again with 225 atoms): 4.6 h on 16 vCPUs (AMD EPYC)."]}}